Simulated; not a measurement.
{"formula": "C4H8CuO6", "space_group": "P-1", "property": "Bader charges", "method": {"name": "r²SCAN+rVV10, with Bader's analysis of the density", "program": "our DFT code", "known_error": "In our tests on over 100 crystals, our DFT code's and VASP's mean charges of an element differed by 0.01 e in the median, and by about 0.3 e at most, in perchlorates, where our DFT code's match a calculation with all the electrons."}, "notes": ["Sites are numbered by element in the order of the structure's list, and are given only where an element's atoms differ by 0.05 e or more.", "A Bader charge is not an oxidation state: in a salt it's usually smaller, and in an alloy it also counts how the atoms share the space.", "Our own script averages the atoms' charges, and gives any maximum of the density on a bond between two like atoms of a non-metal or metalloid to those atoms.", "The remaining notes are on the crystal's structure and ground state.", "r²SCAN binds monovalent Cu in oxides too weakly against divalent Cu and the metal, by about 0.1 eV for each Cu atom in our test against measurement. So it makes Cu₂O unstable against CuO and Cu, though the real one is stable.", "Without a U, the gap in r²SCAN+rVV10 of a compound with moments on an open d shell can be several times too narrow.", "r²SCAN+rVV10 can choose the wrong magnetic order, or give one to a crystal that really has none."], "structure": {"cell": {"a": 6.358, "b": 7.565, "c": 7.882, "alpha": 75.02, "beta": 74.31, "gamma": 82.56}, "sites": [["Cu", "2i", 0.0752, 0.3515, 0.4565], ["H", "2i", 0.1704, 0.2919, 1.0246], ["H", "2i", 0.2472, 0.7747, 0.7324], ["H", "2i", 0.2162, -0.0068, 0.3637], ["H", "2i", 0.2686, 0.9803, 0.6402], ["H", "2i", 0.3268, 0.4834, 0.9541], ["H", "2i", 0.4085, 0.1177, 0.3409], ["H", "2i", 0.4355, 0.807, -0.0017], ["H", "2i", 0.4672, 0.1149, 0.8461], ["C", "2i", 0.2013, 0.4241, 0.7506], ["C", "2i", 0.2972, 0.3638, 0.9134], ["C", "2i", 0.3156, 0.6689, 0.2687], ["C", "2i", 0.498, 0.7629, 0.1204], ["O", "2i", 0.0975, 0.5804, 0.727], ["O", "2i", 0.176, 0.7665, 0.3605], ["O", "2i", 0.2252, 0.3134, 0.6512], ["O", "2i", 0.2495, 0.1033, 0.3923], ["O", "2i", 0.3137, 0.8831, 0.7341], ["O", "2i", 0.3099, 0.4988, 0.289]], "relaxed_in": "r²SCAN+rVV10", "starting_structure": "a measured one from the Crystallography Open Database"}, "values": {"mean_charges_e": {"Cu": 1.21, "H": 0.35, "C": 0.84, "O": -1.23}, "charges_of_unlike_sites_e": {"H1": 0.08, "H2": 0.62, "H3": 0.64, "H4": 0.62, "H5": 0.06, "H6": 0.64, "H7": 0.09, "H8": 0.07, "C1": 1.67, "C2": 0.02, "C3": 1.67, "C4": 0.0, "O1": -1.23, "O2": -1.23, "O3": -1.21, "O4": -1.28, "O5": -1.24, "O6": -1.21}, "mean_basin_volumes_Å3": {"Cu": 9.2, "H": 4.0, "C": 6.8, "O": 16.4}}, "ground_state": {"method": "r²SCAN+rVV10", "program": "our DFT code", "energy_above_hull_meV_per_atom": 92, "magnetic_order": "antiferromagnetic"}, "notes_on_the_results": {"notes": ["The basins leave out 5% of the cell, where the density is under 0.001 electrons per bohr³."]}, "run_times": {"this_property": ["Our DFT code, r²SCAN+rVV10 single point with Bader charges (76 atoms, 60 k-points, spin-polarised): 2.5 min on 16 vCPUs (AMD EPYC)."]}}